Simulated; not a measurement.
{"formula": "Na10YbSn12", "space_group": "I-43m", "property": "refractive index and optical absorption", "method": {"name": "r²SCAN by independent particles, moved to HSE06's gap, without excitons, local fields, phonons or spin–orbit coupling", "program": "dft", "known_error": "We have no test on compounds of ytterbium, and in our tests on 54 other crystals with direct gaps over 1.2 eV, it missed the refractive index measured below the gap by 3% on average."}, "notes": ["r²SCAN misplaces the f levels of Yb, so the transitions from or to them are unreliable.", "The onsets share the error of HSE06's gap. In our tests on two compounds of divalent ytterbium, HSE06's gap without spin–orbit coupling was 0.3 and 0.85 eV narrower than the measured one.", "HSE06 puts ytterbium's filled 4f levels too high, so a gap that starts from them is too narrow, and far too narrow with the coupling.", "Coordinates of k are in the reciprocal axes of the conventional cell.", "The remaining notes are on the crystal's structure and ground state.", "r²SCAN binds trivalent Yb too weakly, by about 0.6 eV for each Yb atom beyond its usual error, and divalent YbCl₂ by 0.4, in our tests against measurement. It also puts Yb's filled 4f levels too high, which narrows the gap of a compound of divalent Yb or closes it.", "The ground state's band edges weren't searched for again with spin–orbit coupling, so its gap with that may be too wide. The ground state's two gaps alone don't show whether spin–orbit coupling has inverted the bands.", "With spin–orbit coupling a gap in r²SCAN is usually too narrow, unless the bands are inverted, so it needn't be nearer the real one than the gap without."], "caution": "Some of these results are doubtful; see the notes after them.", "values": {"refractive_index_at_long_wavelengths": 3.57, "electronic_permittivity": 12.7, "refractive_index_at_589_nm": 4.33, "abbe_number": null, "onset_of_direct_absorption_at_1_per_μm_eV": 1.13, "onset_above_band_gap_eV": 0.07, "onset_of_direct_absorption_at_10_per_μm_eV": 1.8, "direct_absorption_at_589_nm_per_μm": 24, "efficiency_of_an_ideal_solar_cell_0.5_μm_thick_by_direct_absorption_percent": 29.9}, "structure": {"cell": {"a": 11.194}, "sites": [["Na", "8c", 0.1941, 0.1941, 0.1941], ["Na", "12d", 0.25, 0.5, 0], ["Yb", "2a", 0, 0, 0], ["Sn", "24g", 0.0907, 0.0907, 0.7219]], "relaxed_in": "r²SCAN", "starting_structure": "a measured one from the Crystallography Open Database"}, "ground_state": {"method": "r²SCAN", "program": "dft", "energy_above_hull_meV_per_atom": 0, "magnetic_order": "none"}, "notes_on_the_results": {"notes": ["The shift to HSE06's gap, of 0.54 eV, is probably set by d or f levels. It would then be false for the other transitions, and this spectrum far from the real one.", "Every transition is moved up by 0.54 eV, which makes the least direct gap 1.09 eV, as in HSE06. The band gap in HSE06 is 1.06 eV, and without phonons nothing is absorbed between the two.", "The transition across r²SCAN's least direct gap, at a point near k = (0.5, 0.5, 0.17), is weak: its Kane energy 2|p|²/m is 0.02 eV, as a mean over polarisations. That is summed over the 6 transitions within about 0.03 eV of the lowest. The first transition at that point whose mean Kane energy is 1 eV or more lies 1.40 eV higher.", "Up to 8 eV, the mean ε₂, smoothed by 0.1 eV, has a peak of 26 at 3.0 eV.", "Light of 589 nm lies above the direct gap, so the index there is the real part of a complex one, which we haven't tested and which can change fast with the wavelength. The index rises by 0.0510 from 656 to 486 nm, for an Abbe number of 65.3, which doesn't count, since the crystal absorbs at or near those wavelengths.", "Sunlight (AM1.5G) offers 45.1 mA/cm² above the band gap of 1.06 eV, of which a film 500 nm thick on a mirror, with no reflection at its front, absorbs 42.2. With only the radiative loss of a perfect absorber with that gap, a film's efficiency would be 29.9%.", "The remaining notes are on the crystal's structure and ground state.", "At its size, the gap in r²SCAN is typically 20 to 40% too narrow, by our tests, and can be under half the real one."]}, "run_times": {"this_property": ["HSE06 single point with band energies (23 atoms, 3×3×3 k-mesh, bands at 4 k-points): 2.7 min on 32 vCPUs (AMD EPYC).", "r²SCAN single point with independent-particle optics (23 atoms, 4×4×4 k-mesh, 268 bands, k·p interpolation between the k-points): 2.2 min on 4 vCPUs (AMD EPYC).", "r²SCAN single point with independent-particle optics (23 atoms, 4×4×4 k-mesh, 1 k-point for the optics, 42 empty bands): 88 s on 4 vCPUs (AMD EPYC).", "Together these used 1.7 vCPU-hours."]}}